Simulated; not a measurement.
{"formula": "Ag2In2GeO6", "space_group": "C2/m", "property": "spin–orbit splittings at the band edges", "method": {"name": "r²SCAN with spin–orbit coupling", "program": "dft", "known_error": "In our tests on 11 semiconductors with no atom heavier than tellurium, r²SCAN's split-off energies were typically 5% under the measured ones (in Carrier and Wei, arXiv:cond-mat/0403409), while its gaps are usually too narrow, and its spin splittings have had only one test against measurement (Sakano et al., arXiv:1205.3005)."}, "notes": ["The bands, and so the gap, were made self-consistent with spin–orbit coupling, with no atom moved.", "The crystal has an inversion, which with time reversal keeps every level twofold, so no band's spins are split.", "Coordinates of k are in the reciprocal axes of the conventional cell.", "The remaining notes are on the crystal's structure and ground state.", "r²SCAN puts Cu's and Ag's filled d levels too high, so such a compound's gap is typically 0.8 to 1.5 eV too narrow, and can close."], "values": {"r²SCAN_gap_without_the_coupling_eV": 0.99, "r²SCAN_gap_with_the_coupling_eV": 0.98, "valence_top_at": "near k = (0.15, 0, −0.33)", "conduction_bottom_at": "Γ", "valence_spin_splitting_meV": 0, "valence_spin_splitting_coefficient_α_eV_Å": 0, "conduction_spin_splitting_meV": 0, "conduction_spin_splitting_coefficient_α_eV_Å": 0}, "structure": {"cell": {"a": 5.431, "b": 9.468, "c": 6.268, "beta": 96.61}, "sites": [["Ag", "4g", 0, 0.1563, 0], ["In", "4h", 0, 0.3368, 0.5], ["Ge", "2c", 0, 0, 0.5], ["O", "4i", 0.3133, 0, 0.659], ["O", "8j", 0.123, 0.1524, 0.3308]], "relaxed_in": "r²SCAN", "starting_structure": "a calculated one from the Alexandria database"}, "ground_state": {"method": "r²SCAN", "program": "dft", "energy_above_hull_meV_per_atom": 70, "magnetic_order": "none"}, "notes_on_the_results": {"notes": ["Without the coupling, neither edge is a threefold level that lies clear of the other bands, so no split-off energy is given."]}, "run_times": {"this_property": ["r²SCAN+SOC single point with band energies (11 atoms, 90 k-points, with a search for the band edges over many further k-points): 21 s on 16 vCPUs (AMD EPYC)."]}}